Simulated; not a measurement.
{"series": "The Au vacancy on AuAl2 (fluorite)", "what_changes": "the face", "about": "These values are gathered from the members' own records, and the series may have further members that aren't given here. A pair of members is compared in the methods that have both. The methods disagree on it if two put it in opposite orders, each by more than any stated margin, and it's otherwise too close to tell if one is within that margin. Signs are counted likewise. A percentage is null where the mean size is within the margin. Agreement between methods doesn't show that they're right.", "quantities": [{"quantity": "its migration barrier in the easiest direction, in eV", "methods_and_checks": ["Plane-wave DFT, on the structures of each member's meta-GGA, which began from a learned potential's search. PBEsol and RPBE are single points. A migration barrier is the highest saddle of the lowest route found on which the defect advances without end, over the lowest form that has the same atoms, which needn't lie on that route. The faces are bare and relaxed, and are ideal cuts unless a note says otherwise. A plane's energy here is the mean of an ideal cut's two sides, so a single face of another plane can be lower. This method missed its lab check. The main method differed from 11 measured barriers of a metal's own adatom, on faces of Al, Cu, Ir, Rh and W, by 22% on average (9 too high), and gave no value for 1 more. Our limit for passing is 20%. Vacancies, formation energies and compounds' faces are unchecked."], "members": [{"member": "(100)", "note": "Its cell has 80 sites. In r²SCAN the Au vacancy on (100) rests at 0 K as 2 × Au vacancy, Au on Al's site and Al adatom, which is 0.18 eV lower, and its barrier counts from there. In r²SCAN the Al adatom on (100) forms for under 0.15 eV, so in equilibrium this face wouldn't stay as it was cut. In r²SCAN the Au adatom on (100) forms for under 0.15 eV, so in equilibrium this face wouldn't stay as it was cut.", "r²SCAN": 0.85, "PBEsol": 1.02, "RPBE": 0.64}, {"member": "(110)", "note": "Its cell has 60 sites. In r²SCAN the Au vacancy on (110) rests at 0 K as Al vacancy and Al on Au's site, which is 0.04 eV lower, and its barrier counts from there. The potential's search left paths untried or unsettled that might be lower. Its lowest form, or one on its route, disturbs atoms half a cell apart, and so feels its own image. A larger cell could change its energies by more than in our tests. A repeat in a wider cell, of 120 sites, gave no result, since even without the defect it has an unstable mode, which may be an error of the k-points or the functional. In r²SCAN the Al adatom on (110) forms for under 0.15 eV, so in equilibrium this face wouldn't stay as it was cut. In r²SCAN the Au adatom on (110) forms for under 0.15 eV, so in equilibrium this face wouldn't stay as it was cut.", "r²SCAN": 0.97, "PBEsol": 0.96, "RPBE": 0.88}, {"member": "(111)", "note": "Its cell has 81 sites. In r²SCAN the Au vacancy on (111) rests at 0 K as Al vacancy and Al on Au's site, which is 0.69 eV lower, and its barrier counts from there. In r²SCAN the Al adatom on (111) forms for under 0.15 eV, so in equilibrium this face wouldn't stay as it was cut.", "r²SCAN": 1.46, "PBEsol": 1.3, "RPBE": 1.12}], "agreement": {"margin": 0.05, "all methods": {"on_each_member's_sign": {"agree": 3, "disagree": 0}, "on_each_pair's_order": {"agree": 2, "disagree": 1}}, "PBEsol against r²SCAN": {"on_each_member's_sign": {"agree": 3, "disagree": 0}, "on_each_pair's_order": {"agree": 2, "disagree": 1}, "mean_difference": 0.0, "mean_absolute_difference_as_percent_of_the_mean_size": 10.4, "mean_absolute_difference_in_changes_between_members_as_percent_of_their_mean_size": 54.1}, "RPBE against r²SCAN": {"on_each_member's_sign": {"agree": 3, "disagree": 0}, "on_each_pair's_order": {"agree": 3, "disagree": 0}, "mean_difference": -0.213, "mean_absolute_difference_as_percent_of_the_mean_size": 19.5, "mean_absolute_difference_in_changes_between_members_as_percent_of_their_mean_size": 41.0}}}, {"quantity": "its activation energy in the easiest direction, with its effective formation from the bulk at the exact composition, in eV", "methods_and_checks": ["Plane-wave DFT, on the structures of each member's meta-GGA, which began from a learned potential's search. PBEsol and RPBE are single points. A migration barrier is the highest saddle of the lowest route found on which the defect advances without end, over the lowest form that has the same atoms, which needn't lie on that route. The faces are bare and relaxed, and are ideal cuts unless a note says otherwise. A plane's energy here is the mean of an ideal cut's two sides, so a single face of another plane can be lower. This method missed its lab check. The main method differed from 11 measured barriers of a metal's own adatom, on faces of Al, Cu, Ir, Rh and W, by 22% on average (9 too high), and gave no value for 1 more. Our limit for passing is 20%. Vacancies, formation energies and compounds' faces are unchecked."], "members": [{"member": "(100)", "note": "Its cell has 80 sites. In r²SCAN the Au vacancy on (100) rests at 0 K as 2 × Au vacancy, Au on Al's site and Al adatom, which is 0.18 eV lower, and its barrier counts from there. In r²SCAN the Al adatom on (100) forms for under 0.15 eV, so in equilibrium this face wouldn't stay as it was cut. In r²SCAN the Au adatom on (100) forms for under 0.15 eV, so in equilibrium this face wouldn't stay as it was cut.", "r²SCAN": 1.01, "RPBE": 0.95}, {"member": "(110)", "note": "Its cell has 60 sites. In r²SCAN the Au vacancy on (110) rests at 0 K as Al vacancy and Al on Au's site, which is 0.04 eV lower, and its barrier counts from there. The potential's search left paths untried or unsettled that might be lower. Its lowest form, or one on its route, disturbs atoms half a cell apart, and so feels its own image. A larger cell could change its energies by more than in our tests. A repeat in a wider cell, of 120 sites, gave no result, since even without the defect it has an unstable mode, which may be an error of the k-points or the functional. In r²SCAN the Al adatom on (110) forms for under 0.15 eV, so in equilibrium this face wouldn't stay as it was cut. In r²SCAN the Au adatom on (110) forms for under 0.15 eV, so in equilibrium this face wouldn't stay as it was cut.", "r²SCAN": 2.2, "PBEsol": 2.08, "RPBE": 1.84}, {"member": "(111)", "note": "Its cell has 81 sites. In r²SCAN the Au vacancy on (111) rests at 0 K as Al vacancy and Al on Au's site, which is 0.69 eV lower, and its barrier counts from there. In r²SCAN the Al adatom on (111) forms for under 0.15 eV, so in equilibrium this face wouldn't stay as it was cut.", "r²SCAN": 2.61, "PBEsol": 2.42, "RPBE": 1.96}], "agreement": {"margin": 0.05, "all methods": {"on_each_member's_sign": {"agree": 3, "disagree": 0}, "on_each_pair's_order": {"agree": 3, "disagree": 0}}, "RPBE against r²SCAN": {"on_each_member's_sign": {"agree": 3, "disagree": 0}, "on_each_pair's_order": {"agree": 3, "disagree": 0}, "mean_difference": -0.357, "mean_absolute_difference_as_percent_of_the_mean_size": 18.4, "mean_absolute_difference_in_changes_between_members_as_percent_of_their_mean_size": 36.9}, "PBEsol against r²SCAN": {"on_each_member's_sign": {"agree": 2, "disagree": 0}, "on_each_pair's_order": {"agree": 1, "disagree": 0}, "mean_difference": -0.155, "mean_absolute_difference_as_percent_of_the_mean_size": 6.4, "mean_absolute_difference_in_changes_between_members_as_percent_of_their_mean_size": 17.1}}}]}